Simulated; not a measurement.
{"formula": "Cs5ClF4", "space_group": "C2/m", "property": "effective masses", "method": {"name": "r²SCAN+rVV10 without spin–orbit coupling or phonons, as the bare bands' conductivity masses, averaged over each edge's carriers at 300 K", "program": "The DFT code and BoltzTraP2 26.3.1", "known_error": "We have no test on bands as narrow as its holes', whose masses depend strongly on the functional, and whose real carriers often hop as small polarons, while in our tests the electrons' masses of 12 semiconductors were 8% off HSE06's."}, "notes": ["A carrier's mass is the harmonic mean over directions.", "The distance to the next band is the least at one k-point, among the states within 0.1 eV of the edge.", "Values are capped at 50 mₑ. A heavier mass is only rough, and the interpolation's noise can make it far too light.", "The remaining notes are on the crystal's structure and ground state.", "The gap of a halide in r²SCAN+rVV10 is typically 25 to 35% too narrow, by our tests."], "values": {"electron_mass_mₑ": 0.48, "electron_masses_by_direction_mₑ": {"at 17° from [101]": 0.46, "along b": 0.48, "along [10−1]": 0.5}, "electron_density_of_states_mass_mₑ": 0.55, "effective_density_of_conduction_states_at_300_K_per_cm3": 1e+19, "conduction_bottom_at": "Γ", "distance_to_the_next_conduction_band_eV": 0.64, "hole_mass_mₑ": 7.9, "hole_masses_by_direction_mₑ": {"along b": 2.6, "at 4° from the normal to the ab plane": "over 50", "at 4° from a": "over 50"}, "hole_density_of_states_mass_mₑ": 12, "effective_density_of_valence_states_at_300_K_per_cm3": 1e+21, "valence_top_at": "Γ", "distance_to_the_next_valence_band_eV": 0.02}, "structure": {"cell": {"a": 14.308, "b": 4.309, "c": 10.768, "beta": 119.44}, "sites": [["Cs", "2a", 0, 0, 0], ["Cs", "4i", 0.2076, 0, 0.8233], ["Cs", "4i", 0.3838, 0, 0.6205], ["Cl", "2c", 0, 0, 0.5], ["F", "4i", 0.2044, 0, 0.2847], ["F", "4i", 0.4089, 0, 0.1028]], "relaxed_in": "r²SCAN+rVV10", "starting_structure": "a calculated one from the Alexandria database"}, "ground_state": {"method": "r²SCAN+rVV10", "program": "dft", "energy_above_hull_meV_per_atom": 34, "magnetic_order": "none"}, "notes_on_the_results": {"notes": ["Holes, whose edge lies at Γ: 2.64 mₑ along b, 790 at 4° from the normal to the ab plane and 930 at 4° from a, with a harmonic mean of 7.88. Their density-of-states mass, with all bands and valleys, is 11.9 mₑ. At the edge's own wavevector, the next band lies 0.16 eV lower. Among the states within 0.1 eV of the edge, that vertical distance falls to about 0.02 eV."]}, "run_times": {"this_property": ["r²SCAN+rVV10 single point with band energies, 5 runs (10 atoms, 36 k-points): from 9 s (bands at 58 k-points) to 21 s (bands at 320 k-points) on 16 vCPUs (Intel Xeon), summing to 70 s.", "BoltzTraP2, band interpolation and Boltzmann transport (10 atoms, 7 bands, 570 irreducible k-points): 10 s on 4 vCPUs (AMD EPYC).", "Together these used 19 vCPU-minutes."]}}